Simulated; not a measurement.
{"title": "Dissociative adsorption, on bare β-Si₃N₄(0001): MgCp₂ dissociates at its bond to Cp", "sort": "dissociative adsorption", "process": "Steps of this sort occur in chemical vapour and atomic layer deposition. These molecules and this surface are one of many combinations that were calculated for comparison, and need not be a working process.", "equation": "MgCp₂ → Mg(C₅H₅)* + C₅H₅*", "notation": "A star marks what is bound to the surface. Cp is cyclopentadienyl.", "surface": "bare β-Si₃N₄(0001)", "molecules": ["MgCp₂, bis(cyclopentadienyl)magnesium"], "series": [{"series": "on several surfaces: MgCp₂ dissociates at its bond to Cp", "what_changes": "the surface", "here": "bare β-Si₃N₄(0001)"}], "method": {"slab": "The slab was cut from the bulk crystal, with five atomic planes. Its lowest layers are held at the bulk's places, and their cut bonds are capped with H. Its top was annealed with the learned potential PET-MAD-S 1.6, and r²SCAN+rVV10 then chose among several forms. The cell has r²SCAN+rVV10's own lattice constants. This is the cleaved face, whose threefold Si and twofold N atoms have states in the gap. The crystal's own narrow channels run straight through the slab, to its held back. For this record DFT relaxed all but the 60 held atoms of the slab's 123 (Si₄₅N₆₀H₁₈), in a periodic cell of 13.16 by 13.16 Å at 120° (1.50 nm²) that is 27.5 Å high. Any DFT that went into making the slab beforehand, as for its lattice constants, was done in our DFT code, another plane-wave PAW code.", "dft": "Plane-wave PAW DFT in VASP 6.6.1, with a cutoff of 500 eV, the Γ point alone, Gaussian smearing of 0.01 eV and a dipole correction. Each gas is one molecule in a box, at the same cutoff. The PAW datasets are VASP's C_GW_new, H_GW, Mg, N_GW_new and Si, whose projectors are applied in real space on slabs. Structures were converged on r²SCAN+rVV10's own forces, to 0.03 eV/Å unless a doubt says otherwise, by our optimiser, in which a learned potential only chooses the next point, or for some of this step's minima by a preconditioned L-BFGS on DFT's forces alone. Each energy is then a single point from a fresh start, with its total moment held at a whole number. Where a closed shell on a slab had orbitals that polarise easily, or a narrow gap, a start with opposed moments was tried too, and a triplet if that won, if the gap was narrow or, in r²SCAN+rVV10, if one atom had filled and empty levels close together. A molecule with a small gap was tried at other total moments. Other methods began from r²SCAN+rVV10's moments, and on a slab kept an open shell's total. The lowest state is given, and that search can miss a lower one. The values in HSE06-D3(BJ), rev-vdW-DF2 and RPBE are such single points on r²SCAN+rVV10's structures, and not those methods' own minima or saddles. RPBE has no dispersion term, so can put a state that dispersion binds, as it does a large adsorbed molecule, far too high. Short launches in RPBE start each run, seed its spins, and print the charges of r²SCAN+rVV10's orbitals, which they then hold still. Their energies and forces, of which VASP can warn, aren't used.", "search": "Paths were searched with the potential PET-MAD (PET-MAD-S 1.6, learned from r²SCAN without spin), with D3(BJ) added. From 12 choices of reacting atoms it relaxed 215 poses with the bonds half made, tried to climb from 32 of them to saddles, and drove the bonds from 20 other starts, and found 14 paths, repeats included. The choices were of these sorts: with the molecule's Mg brought to an N atom bonded to two Si, and its C to a Si atom bonded to three N, across the bond between those; with the molecule's Mg brought to an N atom bonded to two Si, and its C to a Si atom bonded to three N; with the molecule's Mg brought to an N atom bonded to three Si, and its C to a Si atom bonded to three N, across the bond between those; with the molecule's Mg brought to an N atom bonded to three Si, and its C to a Si atom bonded to three N. A second learned potential made 157 further searches for saddles and relaxed 200 poses of the adsorbed gas. The path that is given began as the second potential's proposal. 6 of the lowest paths were then tried in DFT. The record gives one that runs downhill from the gas if there is one, and otherwise the lowest, preferring those without side reactions. Each saddle has a negative curvature in DFT, and was followed down on both sides. A lower path, or another reaction altogether, may exist. Any barrier between the gas and the path's start wasn't searched for in DFT.", "zero_point_terms": "They are harmonic, from the vibrations of 16 atoms at and around the reacting bonds, with all the others held. Each is for r²SCAN+rVV10's own states, and needn't suit a method whose value is between others. None is given for a value whose free molecule isn't wholly among those atoms. DFT's are from central differences of 0.03 Å, which soften the turning of an X–H, so that a free H₂'s or HF's reads up to about 200i cm⁻¹. "}, "known_errors": ["This sort of step missed our check against measurements. Against 2 measured activation energies of water's and methanol's sticking on Si(001), with zero-point terms added, r²SCAN+rVV10 was off by 0.45 eV on average (123% of their mean size), and too low in each. On the same structures the error was 0.27 eV (74%) in HSE06-D3(BJ), 0.33 eV (92%) in rev-vdW-DF2, 0.15 eV (40%) in RPBE. An apparent activation energy of sticking is only a rough measure of the saddle's energy from the gas. No precursor was checked. These checks, and any counts of repeated searches, are from calculations in our DFT code, another code. On our DFT code's structures for 81 cases, VASP's barriers and energies differed from that code's by a mean 0.016 eV in r²SCAN+rVV10 (1.4% of their mean size), by 0.009 eV or less in HSE06-D3(BJ) and RPBE (under 1%), and by 0.031 eV in rev-vdW-DF2 (3%). In the 38 quickest of 64 cases that were repeated whole, r²SCAN+rVV10's values differed by a median 0.013 eV (1%). But three of those searches ended with another path or site, and had values up to fourfold, or 1.5 eV, apart.", "In 97 random steps of this kind, searched with one potential, a second search with twice the tries found a path more than 0.1 eV lower, or one with no barrier, in 16, where barriers averaged 0.9 eV. Three slower ones hadn't ended, and neither search can find a mechanism that wasn't among its routes.", "In our DFT code, a finer k-mesh moved barriers and reaction energies by under 0.01 eV on average (under 1%), and by 0.17 eV at most.", "Energies are electronic ones, extrapolated to no smearing, with no zero-point, thermal or entropy terms and no spin–orbit coupling. They hold for this slab and coverage, and the slab's size wasn't varied for this case."], "doubts": ["Some of these results are doubtful; see the notes after them."], "reacting_bonds": {"site_and_mechanism": "with the molecule's Mg brought to an N atom bonded to two Si, and its C to a Si atom bonded to three N, across the bond between those", "bonds_to_form": ["Mg124–N101", "C135–Si89"], "bonds_to_break": ["Mg124–C135", "Mg124–C136", "Mg124–C137", "Mg124–C138", "Mg124–C139"], "bonds_free_to_break_or_stay": ["N101–Si89"]}, "outcome": "One saddle was found on the path.", "values": [{"quantity": "barrier, for a later part of the step", "definition": "The energy of the saddle less that of the adsorbed complex. The path itself starts 0.33 eV above the latter, and no barrier between those two was calculated.", "eV": {"r²SCAN+rVV10": 0.47, "HSE06-D3(BJ)": 0.42, "rev-vdW-DF2": 0.41, "RPBE": 0.03}, "agreement": "The slab's 3 methods with dispersion span 0.06 eV, or 13% of r²SCAN+rVV10's value.", "zero_point_term_to_add_eV": {"r²SCAN+rVV10": 0.0}}, {"quantity": "saddle's energy from the gas, for a later part of the step", "definition": "The energy of the saddle less that of the reactants apart. It's negative where the saddle lies below the gas's level.", "eV": {"r²SCAN+rVV10": -2.86, "HSE06-D3(BJ)": -3.21, "rev-vdW-DF2": -2.75, "RPBE": -1.26}, "agreement": "The slab's 3 methods with dispersion agree on the sign, and span 0.46 eV, or 16% of r²SCAN+rVV10's value. RPBE, without dispersion, has the same sign as r²SCAN+rVV10."}, {"quantity": "reverse barrier, for a part of the step", "definition": "The energy of the saddle less that of the path's end.", "eV": {"r²SCAN+rVV10": 0.32, "HSE06-D3(BJ)": 0.27, "rev-vdW-DF2": 0.36, "RPBE": 0.3}}, {"quantity": "adsorption energy", "definition": "The energy of the adsorbed complex less that of the reactants apart. It's negative where the gas binds, before it reacts. In that state a ligand has slipped on its centre (Mg124–C125, Mg124–C126 and Mg124–C127 parted). Only places near the reacting sites were searched.", "eV": {"r²SCAN+rVV10": -3.33, "HSE06-D3(BJ)": -3.64, "rev-vdW-DF2": -3.16, "RPBE": -1.29}, "agreement": "The slab's 3 methods with dispersion agree on the sign, and span 0.48 eV, or 14% of r²SCAN+rVV10's value. RPBE, without dispersion, has the same sign as r²SCAN+rVV10."}, {"quantity": "reaction energy", "definition": "The energy of the path's end less that of the reactants apart. It's negative where the step releases energy. The product is the minimum in which this path ends, and may not be the lowest.", "eV": {"r²SCAN+rVV10": -3.18, "HSE06-D3(BJ)": -3.48, "rev-vdW-DF2": -3.11, "RPBE": -1.56}, "agreement": "The slab's 3 methods with dispersion agree on the sign, and span 0.37 eV, or 12% of r²SCAN+rVV10's value. RPBE, without dispersion, has the same sign as r²SCAN+rVV10."}, {"quantity": "reaction energy to the lowest product found", "definition": "The same equation's energy, to the lowest product found, which DFT relaxed from a like state that this or another case had reached on the same face. This case's series take this value. In it N74 is bonded to Si71, Si68, Si65 and Mg124; Si86 is bonded to N97, N80, N95 and C129; Si93 is bonded to N103, N78, N96 and C137; N98 is bonded to Si87, Si71 and Mg124; N101 is bonded to Si89, Si65 and Mg124; Mg124 is bonded to N74, N101, N98, C136, N104 and Si65; C129 is bonded to H134, C128, C125 and Si86; C137 is bonded to H142, C138, C136 and Si93.", "eV": {"r²SCAN+rVV10": -3.85, "HSE06-D3(BJ)": -4.23, "rev-vdW-DF2": -3.76, "RPBE": -1.9}, "agreement": "The slab's 3 methods with dispersion agree on the sign, and span 0.47 eV, or 12% of r²SCAN+rVV10's value. RPBE, without dispersion, has the same sign as r²SCAN+rVV10."}], "notes": ["No rate is given, since the barrier or the vibrations that were calculated don't support one.", "HSE06-D3(BJ)'s exact exchange is on VASP's coarser grid (PRECFOCK = Fast). "], "states": {"about": "All of these are r²SCAN+rVV10's, unless a key names another method. An atom's number is its place in the cell, and a bonded neighbour is any atom within about 1.3 times the sum of the covalent radii, which at a saddle can be a mere contact. Energies count from the surface before the step, with any arriving gas far away. An imaginary wavenumber is from DFT's curvature along a direction that the optimiser's model gave, so its size is roughly a lower limit. Stiff vibrations are the harmonic ones above 1300 cm⁻¹, of the atoms around the reacting bonds alone. A slab's gap and edges are those of the whole thin slab at its k-points, surface states and underside included, so they aren't the material's own. Where a molecule has no bound empty level, its LUMO is a state of its box. The dipole is the whole cell's, and is positive where its positive end is on top. Bader's charges are from VASP's smooth valence density, in basins that critic2 found, and in tests lay up to 0.23 e from those of our DFT code (about 6% of Si's, and 10% of H's). Bader's charges are left out where their basins were doubtful, and on a slab with covalent bonds between like atoms, where their signs can mislead. Hirshfeld's are on another scale, and are usually several times smaller. ", "in_order": [{"state": "the surface before the step", "is": "a minimum", "lengths_Å": {"N101–Si89": 1.6}, "bonded_neighbours_Å": {"Si89": "N101 1.60, N83 1.70, N95 1.74", "N101": "Si89 1.60, Si65 1.68"}, "bader_charges_e": {"Si89": 2.91, "N101": -2.15}, "hirshfeld_charges_e": {"Si89": 0.55, "N101": -0.42}, "gap_eV": {"r²SCAN+rVV10": 2.87, "HSE06-D3(BJ)": 3.77}, "band_edges_from_the_vacuum_eV": {"r²SCAN+rVV10": {"highest_filled": -6.21, "lowest_empty": -3.34}, "HSE06-D3(BJ)": {"highest_filled": -6.76, "lowest_empty": -2.99}}, "dipole_e_Å": -1.16}, {"state": "the arriving gas", "is": "a molecule of MgC₁₀H₁₀", "lengths_Å": {"Mg124–C135": 2.32, "Mg124–C136": 2.32, "Mg124–C137": 2.32, "Mg124–C138": 2.32, "Mg124–C139": 2.32}, "bonded_neighbours_Å": {"Mg124": "10 C at 2.32 to 2.32", "C135": "H140 1.08, C136 1.42, C139 1.42, Mg124 2.32", "C136": "H141 1.08, C135 1.42, C137 1.42, Mg124 2.32", "C137": "H142 1.08, C138 1.42, C136 1.42, Mg124 2.32", "C138": "H143 1.08, C137 1.42, C139 1.42, Mg124 2.32", "C139": "H144 1.08, C138 1.42, C135 1.42, Mg124 2.32"}, "hirshfeld_charges_e": {"Mg124": 0.47, "C135": -0.1, "C136": -0.1, "C137": -0.1, "C138": -0.1, "C139": -0.1}, "homo_lumo_gap_eV": {"r²SCAN+rVV10": 5.28, "HSE06-D3(BJ)": 5.42}}, {"state": "the adsorbed complex", "is": "a minimum off the path, the lowest that was found with the gas whole and none of the step's bonds parted, which may lie at another site", "energy_eV": -3.33, "lengths_Å": {"Mg124–C135": 2.61, "Mg124–C136": 2.43, "Mg124–C137": 2.39, "Mg124–C138": 2.59, "Mg124–C139": 2.7, "Mg124–N102": 1.97, "C125–Si87": 1.98}, "bonded_neighbours_Å": {"Si87": "N98 1.64, N81 1.76, N96 1.78, C125 1.98", "N102": "Si90 1.69, Si66 1.69, Mg124 1.97", "Mg124": "N102 1.97, C129 2.22, C137 2.39, C136 2.43, C138 2.59, C135 2.61, C128 2.66, C139 2.70, Si90 2.74", "C125": "H130 1.11, C126 1.47, C129 1.49, Si87 1.98", "C135": "H140 1.08, C136 1.37, C139 1.47, Mg124 2.61", "C136": "H141 1.08, C135 1.37, C137 1.46, Mg124 2.43", "C137": "H142 1.08, C138 1.37, C136 1.46, Mg124 2.39", "C138": "H143 1.08, C137 1.37, C139 1.47, Mg124 2.59", "C139": "H144 1.10, C138 1.47, C135 1.47, Si90 1.99, Mg124 2.70"}, "hirshfeld_charges_e": {"Si87": 0.41, "N102": -0.44, "Mg124": 0.54, "C125": -0.1, "C135": -0.02, "C136": -0.06, "C137": -0.07, "C138": -0.01, "C139": -0.1}, "gap_eV": {"r²SCAN+rVV10": 2.18, "HSE06-D3(BJ)": 3.07}, "dipole_e_Å": 0.17, "other_bonds_since_the_reactants": "Si87–C125, Si90–C139 and N102–Mg124 formed, and Mg124–C125, Mg124–C126 and Mg124–C127 parted"}, {"state": "the path's start", "is": "a minimum", "energy_eV": -3.0, "lengths_Å": {"Mg124–N101": 2.05, "C135–Si89": 1.91, "Mg124–C135": 3.09, "Mg124–C136": 3.42, "Mg124–C137": 3.19, "Mg124–C138": 2.63, "Mg124–C139": 2.56, "N101–Si89": 1.69}}, {"state": "the saddle", "is": "a saddle", "energy_eV": -2.86, "lengths_Å": {"Mg124–N101": 2.01, "C135–Si89": 1.89, "Mg124–C135": 3.64, "Mg124–C136": 3.93, "Mg124–C137": 3.86, "Mg124–C138": 3.48, "Mg124–C139": 3.34, "N101–Si89": 1.7}, "angles_deg": {"C135–Mg124–N101": 55, "C136–Mg124–N101": 73, "C137–Mg124–N101": 91, "C138–Mg124–N101": 89, "C139–Mg124–N101": 68, "Si89–N101–Mg124": 120, "Mg124–C135–Si89": 62, "N101–Si89–C135": 112}, "stiff_vibrations_per_cm": [1400, 1504, 1594, 3012, 3179, 3190, 3207, 3218], "bonded_neighbours_Å": {"Si89": "N101 1.70, N83 1.77, N95 1.82, C135 1.89", "N101": "Si65 1.70, Si89 1.70, Mg124 2.01", "Mg124": "N101 2.01, C125 2.29, C126 2.30, C129 2.30, C127 2.32, C128 2.32", "C135": "H140 1.10, C136 1.49, C139 1.49, Si89 1.89", "C136": "H141 1.08, C137 1.35, C135 1.49", "C137": "H142 1.08, C136 1.35, C138 1.45", "C138": "H143 1.08, C139 1.35, C137 1.45", "C139": "H144 1.08, C138 1.35, C135 1.49"}, "hirshfeld_charges_e": {"Si89": 0.45, "N101": -0.43, "Mg124": 0.52, "C135": -0.12, "C136": -0.05, "C137": -0.06, "C138": -0.05, "C139": -0.06}, "gap_eV": {"r²SCAN+rVV10": 2.23, "HSE06-D3(BJ)": 2.98}, "dipole_e_Å": -0.93}, {"state": "the path's end", "is": "a minimum", "energy_eV": -3.18, "lengths_Å": {"Mg124–N101": 2.27, "C135–Si89": 1.89, "Mg124–C135": 4.66, "Mg124–C136": 5.01, "Mg124–C137": 5.07, "Mg124–C138": 4.75, "Mg124–C139": 4.5, "N101–Si89": 1.69}, "stiff_vibrations_per_cm": [1402, 1506, 1599, 3015, 3178, 3191, 3207, 3218], "bonded_neighbours_Å": {"Si89": "N101 1.69, N83 1.81, N95 1.83, C135 1.89", "N101": "Si65 1.67, Si89 1.69, Mg124 2.27", "Mg124": "N101 2.27, N74 2.41, N98 2.44, C127 2.31, C128 2.35, C126 2.36, C125 2.43, C129 2.44", "C135": "H140 1.10, C139 1.49, C136 1.49, Si89 1.89", "C136": "H141 1.08, C137 1.35, C135 1.49", "C137": "H142 1.08, C136 1.35, C138 1.45", "C138": "H143 1.08, C139 1.35, C137 1.45", "C139": "H144 1.08, C138 1.35, C135 1.49"}, "hirshfeld_charges_e": {"Si89": 0.45, "N101": -0.42, "Mg124": 0.45, "C135": -0.12, "C136": -0.05, "C137": -0.05, "C138": -0.05, "C139": -0.05}, "gap_eV": {"r²SCAN+rVV10": 1.78, "HSE06-D3(BJ)": 2.54}, "dipole_e_Å": -1.36, "other_bonds_since_the_reactants": "N74–Mg124 and N98–Mg124 formed"}]}, "structures": {"about": "Positions in Å of the reacting groups and the atoms that hold them, with the vacuum along +z. The slab is periodic in its plane, so two bonded atoms may be printed a cell apart. The minima and saddles are r²SCAN+rVV10's.", "the path's start": "Si65 5.06 9.19 11.66; N74 4.39 7.60 11.62; N83 4.38 12.41 11.59; Si89 3.98 11.57 13.07; N95 2.18 11.39 13.20; N98 6.35 6.16 13.02; N101 4.66 10.02 13.09; Mg124 4.89 9.47 15.04; C125 4.53 7.23 15.32; C126 3.58 7.89 16.13; C127 4.27 8.56 17.17; C128 5.65 8.34 17.00; C129 5.82 7.52 15.85; H130 4.32 6.66 14.44; H131 2.50 7.84 15.99; H132 3.81 9.15 17.96; H133 6.44 8.70 17.64; H134 6.76 7.11 15.48; C135 4.44 12.50 14.68; C136 3.40 12.47 15.74; C137 3.90 11.90 16.86; C138 5.29 11.54 16.61; C139 5.63 11.90 15.34; H140 4.65 13.53 14.35; H141 2.40 12.88 15.62; H142 3.38 11.75 17.79; H143 5.96 11.12 17.35; H144 6.61 11.83 14.88", "the saddle": "Si65 5.06 9.18 11.62; N74 4.38 7.59 11.61; N83 4.40 12.37 11.62; Si89 4.01 11.53 13.12; N95 2.20 11.38 13.22; N98 6.34 6.23 13.04; N101 4.62 9.95 13.07; Mg124 4.61 8.81 14.72; C125 4.16 6.73 15.56; C126 3.13 7.60 16.00; C127 3.71 8.57 16.85; C128 5.10 8.30 16.93; C129 5.38 7.16 16.13; H130 4.03 5.90 14.87; H131 2.08 7.52 15.73; H132 3.19 9.37 17.35; H133 5.82 8.84 17.52; H134 6.34 6.69 16.00; C135 4.51 12.45 14.70; C136 3.52 12.43 15.82; C137 4.12 11.94 16.93; C138 5.49 11.59 16.61; C139 5.75 11.89 15.32; H140 4.68 13.49 14.37; H141 2.51 12.81 15.73; H142 3.66 11.84 17.90; H143 6.21 11.20 17.32; H144 6.68 11.76 14.79", "the path's end": "Si65 5.07 9.21 11.59; N74 4.38 7.59 11.63; N83 4.42 12.33 11.65; Si89 4.05 11.43 13.17; N95 2.22 11.36 13.22; N98 6.28 6.33 13.02; N101 4.60 9.84 13.06; Mg124 4.59 7.77 14.02; C125 4.29 6.20 15.84; C126 3.36 7.27 15.97; C127 4.09 8.46 16.17; C128 5.48 8.13 16.16; C129 5.59 6.74 15.98; H130 4.04 5.15 15.74; H131 2.29 7.19 15.93; H132 3.68 9.45 16.31; H133 6.29 8.83 16.33; H134 6.51 6.17 15.95; C135 4.53 12.38 14.73; C136 3.54 12.31 15.85; C137 4.16 11.87 16.96; C138 5.55 11.60 16.66; C139 5.79 11.90 15.36; H140 4.64 13.42 14.39; H141 2.51 12.63 15.76; H142 3.70 11.75 17.94; H143 6.28 11.23 17.37; H144 6.73 11.79 14.84"}, "notes_on_the_results": {"doubts": ["Off the path, the search met a minimum at -3.85 eV in r²SCAN+rVV10, in which bonds have already changed (Mg124–C125, Mg124–C126, Mg124–C127, Mg124–C128, Mg124–C129, Mg124–C135, Mg124–C137, Mg124–C138 and 1 more parted). So there may be an easier way, and no value counts from it.", "At the path's start Mg124–C135, Mg124–C136 and Mg124–C137 parted already. No saddle was located for that, and one may lie higher.", "At the saddle none of the step's own bonds is clearly forming or breaking: each is either well beyond a bond's length or little changed by the unstable mode, in which Mg124 moves most. So it's either a very loose saddle or that of another motion on the way, such as a group's turning. Values that rest on it are this path's, and a better path may lie lower."]}, "run_times": ["search for the step's paths with the learned potential PET-MAD and D3(BJ) (144 atoms): 13,059 s on 16 vCPUs (AMD EPYC).", "first guesses at the step's saddles with the learned potential PET-MAD and D3(BJ) (144 atoms): 670 s on 16 vCPUs (AMD EPYC).", "searches for saddles and their ends with a learned potential, and not DFT, 3 runs (144 atoms): 33 to 671 s each on one shared H100.", "turning groups about their bonds, with no energies: 2 s on 4 vCPUs (Intel Xeon).", "relaxations with a learned potential, and not DFT, 2 runs (144 atoms): 52 to 81 s each on one shared H100.", "checks of the proposed structures with the learned potential PET-MAD and D3(BJ), 2 runs (144 atoms): 35 to 384 s each on 8 vCPUs (AMD EPYC).", "r²SCAN+rVV10 relaxation in VASP, with the learned potential PET-MAD choosing the steps, 7 runs (123 to 144 atoms): 441 to 3,914 s each on 32 vCPUs (AMD EPYC, Intel Xeon).", "r²SCAN+rVV10 single point in VASP, after a rough start in RPBE, 11 runs (123 to 144 atoms): 255 to 1,012 s each on 32 vCPUs (AMD EPYC, Intel Xeon).", "r²SCAN+rVV10 relaxation of a molecule in VASP, with the learned potential PET-MAD choosing the steps, 2 runs (21 atoms): 1,641 to 1,974 s each on 8 vCPUs (AMD EPYC).", "r²SCAN+rVV10 single point of a molecule in VASP, after a rough start in RPBE (21 atoms): 213 s on 8 vCPUs (AMD EPYC).", "r²SCAN+rVV10 search for saddles and their ends in VASP, with the learned potential PET-MAD choosing the steps, 3 runs (144 atoms): 6,191 to 26,193 s each on 32 vCPUs (AMD EPYC).", "search for the lowest product with the learned potential PET-MAD and D3(BJ) (144 atoms): 999 s on 16 vCPUs (Intel Xeon).", "r²SCAN+rVV10 relaxation in VASP, by a preconditioned L-BFGS (144 atoms): 1,386 s on 32 vCPUs (AMD EPYC).", "rev-vdW-DF2 single point in VASP, after a rough start in RPBE, 5 runs (123 to 144 atoms): 231 to 1,335 s each on 16 vCPUs (AMD EPYC, Intel Xeon).", "RPBE single point in VASP, after a rough start in RPBE, 5 runs (123 to 144 atoms): 143 to 1,142 s each on 16 vCPUs (AMD EPYC, Intel Xeon).", "HSE06-D3(BJ) single point in VASP, after a rough start in RPBE, 5 runs (123 to 144 atoms): 340 to 593 s each on 32 vCPUs (AMD EPYC, Intel Xeon).", "rev-vdW-DF2 single point of a molecule in VASP, after a rough start in RPBE (21 atoms): 155 s on 8 vCPUs (Intel Xeon).", "RPBE single point of a molecule in VASP, after a rough start in RPBE (21 atoms): 50 s on 8 vCPUs (AMD EPYC).", "HSE06-D3(BJ) single point of a molecule in VASP, after a rough start in RPBE (21 atoms): 111 s on 8 vCPUs (Intel Xeon).", "r²SCAN+rVV10 force constants by finite differences in VASP, 4 runs (123 to 144 atoms): 7,572 to 11,488 s each on 32 vCPUs (AMD EPYC).", "r²SCAN+rVV10 force constants by finite differences in VASP (21 atoms): 4,976 s on 8 vCPUs (Intel Xeon)."]}